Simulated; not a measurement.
{"step": "Ti(CH3)Cl3* → Ti(CH3)Cl2* + Cl*", "covered_by": "H*, 12 in the cell, or 8.8 a nm²", "face": "γ-TiAl(110)", "about": "Part of a network of reactions for the thermal atomic layer deposition of TiAl on itself. The slab was cut from the crystal at rev-vdW-DF2's lattice (a = 2.808, c = 4.064 Å), and is 8.4 Å thick, with its lowest 57% of atoms held and Al outermost. Its indices are those of the usual four-atom cell, whose a is √2 times that one. In rev-vdW-DF2 it had the lowest surface energy, by only 1 to 3%, of 8 endings of 5 low-index faces that aren't polar, each in its smallest cell, at chemical potentials midway between those of the film's equilibria with its two neighbouring solids. In rev-vdW-DF2's tests of this slab with Cl, CO and an adatom, a finer k-mesh than the energies' moved an energy of adsorption by up to 0.02 eV (1.3%), a wider cell (where the site was the same) by 0.02 eV (1.4%), and more held layers by 0.09 eV (6.0%), where the percentages are of those energies' mean size. The film is taken to be this form of the crystal, though it may grow in another, or be amorphous. The clean slab has no moment in rev-vdW-DF2, but r²SCAN+rVV10 has a magnetic state that is 5 meV an atom lower, which isn't used.", "method": "Plane-wave PAW DFT in our DFT code. rev-vdW-DF2 made the structures and vibrations, from starts that learned potentials proposed, and r²SCAN+rVV10, optB88-vdW and RPBE are single points on those structures. optB88-vdW is close kin to rev-vdW-DF2, so their agreement shows little. RPBE has no dispersion, so it binds large fragments too weakly, to the slab and to each other. A star marks what is adsorbed. Energies are electronic, with no zero-point energy unless they say so. PET-MAD ran with D3 dispersion. The slab is Al48Ti36, with its lowest 48 atoms held, in a cell of 1.37 nm² by 25 Å, with a dipole correction. Its k-mesh is 2×2 shifted for structures and 3×3 for energies, which are extrapolated from a Gaussian smearing of 0.2 eV. Each energy had a search for lower electronic states. rev-vdW-DF2's also tested for a magnet, and the other methods have spin only where it found one. In a bond or a structure the slab's atoms are marked (s) and the layer's (l), and z is from the slab's highest atom under the layer alone. Atoms count as bonded within 1.22 times the sum of their covalent radii plus 0.1 Å, and hollows of different stacking aren't told apart. Wavenumbers are with the slab held still, so by the reduced mass the stretch of a bond to one of its atoms is too low, by up to about half where that atom is much the lighter. The layer is held still too, so the stretch of a heavy atom's bond to one of its light atoms can be several times too low. The layer's copies are spectators, and whatever the equation names is added to them. Every structure has that same count, which stay whole on the slab but are arranged anew, and its energy is taken against the layer alone, as its own search arranged it, which needn't be the lowest way. What is added can squeeze the spectators into the rest of a small cell, which can cost more than on a wide face at this coverage. Only a metal atom that is added, bare or in a complex, may bond to spectators, and not if one of its ligands is their like. Any other bond to one counts as another species, and so as another step. Whether such a layer would form, or last at a process's temperature, isn't tested here. Each reactant and product is at its lowest found, in a cell of its own with the whole layer. But Ti(CH3)Cl3* was sought by landing the free molecule, so a lower form may lie behind a barrier. A path may pass through such a form, and the values still count from the given one.", "the_layer_alone_in_rev-vdW-DF2": {"copies_by_their_bonds": {"H to 1 Al and 2 Ti": 12}}, "search": "The learned potential PET-MAD began 18 scans and 40 guesses with the bonds half made, tried tops in 64 further arrangements of the spectators, and refined the lowest. DFT tried 4 of its lowest paths, and a lower one may exist. Moves between sites, of the spectators too, are taken to be faster than the step.", "known_errors": ["Against 15 barriers of small molecules on Ru, Rh, Ir and NiAl, derived from measurements (three are those of functionals that match molecular beams, one of them RPBE), the mean absolute error was 0.41 eV (46% of the mean size) in rev-vdW-DF2, 0.50 (55%) in r²SCAN+rVV10, 0.35 (39%) in optB88-vdW and 0.16 (18%) in RPBE. On average rev-vdW-DF2 put the 7 from the gas 0.56 eV (77%) too low, the 5 splittings on the surface 0.29 eV (31%) too low and the 3 recombinations 0.28 eV (22%) too high. In rev-vdW-DF2, 29 differences between them of over 0.2 eV (0.87 on average) were 58% off, and 86% had the right sign. So rev-vdW-DF2 missed our pass mark (0.2 eV and 25%, with differences under 50% off and 85% right in sign). RPBE met it. Trends between faces are barely tested. No measured case had a halogen, a precursor or a large ligand, or was on Mo or a silicide.", "In all 26 whole reactions that were checked against tabulated enthalpies (of metal halides, carbonyls and RuO₄), all four methods put the way from the gaseous precursor to the film too far uphill, by a mean 1.6 to 1.9 eV a molecule (47% to 57% of the mean size). Their spread doesn't show this error, and how it's shared among the steps is unknown.", "That check is of clean faces. Among spectators only two values were checked, water's binding among O on Ru and CO's barrier to burning among O on Rh (with 0.44 of a layer, against the measured 0.5), and the mean absolute error was 0.18 eV (20% of the mean size) in rev-vdW-DF2, 0.33 (37%) in r²SCAN+rVV10, 0.18 (21%) in optB88-vdW and 0.27 (30%) in RPBE. These are too few for a pass.", "A lower arrangement may exist. A fragment that is no step's reactant has seldom had such a start.", "Of 161 random states and tops on covered faces, a search twice as long from another seed found one lower by over 0.1 eV for 29 (18%), by 1.12 eV at most, and only a higher one for 25. It found one for 1 of the 2 that had none.", "In 14 random cases with no spin in the narrower cells, VASP's r²SCAN+rVV10 gave the saddles' heights over their two ends within 0.008 eV of this program's on average (1.0% of their mean size), and 0.04 eV at worst."], "outcome": "The top is a saddle that was converged on DFT's forces, with a negative curvature along its mode. DFT relaxations from its two sides gave the structures before and after it. Those could stop at 0.05 eV/Å, so either may be a shelf and no true minimum.", "top_above_the_reactants_eV": {"covered": {"rev-vdW-DF2": 0.56, "r²SCAN+rVV10": 0.67, "optB88-vdW": 0.46, "RPBE": 0.37, "range": "0.30 eV, 58% of their mean size (0.21 eV without RPBE)"}, "clean": {"rev-vdW-DF2": 0.55, "r²SCAN+rVV10": 0.61, "optB88-vdW": 0.54, "RPBE": 0.42}}, "top_above_the_free_molecule_eV": {"covered": {"rev-vdW-DF2": -1.86, "r²SCAN+rVV10": -1.87, "optB88-vdW": -2.09, "RPBE": -0.99, "range": "1.10 eV, 65% of their mean size (0.23 eV without RPBE)", "signs": "agree"}, "clean": {"rev-vdW-DF2": -1.81, "r²SCAN+rVV10": -1.89, "optB88-vdW": -1.84, "RPBE": -0.71}}, "rise_of_the_top_from_the_clean_face_eV": {"rev-vdW-DF2": -0.05, "r²SCAN+rVV10": 0.03, "optB88-vdW": -0.25, "RPBE": -0.28, "range": "0.31 eV, 203% of their mean size (0.28 eV without RPBE)", "signs": "too near zero to tell"}, "entrance": "PET-MAD pressed the molecule through the layer onto the slab and lifted it off in several ways, and DFT relaxed only the highest point of the lowest one or two, with the height of its centre held and springs that keep its bonds from stretching far, which can raise it. A point whose layer then moved by over 0.8 Å is passed over, so the easiest way in may be lower. It lay 3.3 Å from the slab, and at -0.34 eV against the free molecule in rev-vdW-DF2. So no clear barrier over the gas was seen, but the potential may hide one further in.", "rates": {"about": "By transition-state theory, at kT/h over the highest in free energy of the top and the two sides, with no tunnelling, diffusion or count of equivalent paths. Where two fragments meet, a constant is per site, and is to be multiplied by both coverages. The adsorbate's atoms vibrate harmonically on a rigid slab, with imaginary modes and those under 50 cm⁻¹ raised to that, which understates the entropy of what is loosely bound. They leave out the layer's own vibrations and the entropy of its arrangements. The products apart have no energy here, so no rise to them is counted.", "°C": [200, 300, 400], "forward": {"rev-vdW-DF2_zero_point_change_to_the_top_eV": -0.02, "rev-vdW-DF2_prefactor_over_the_top_at_300_°C_per_s": "9.6e+12", "log10_rate_constant_per_s": {"rev-vdW-DF2": [7.3, 8.3, 9.0], "r²SCAN+rVV10": [6.1, 7.3, 8.2], "optB88-vdW": [8.3, 9.2, 9.8], "RPBE": [9.2, 9.9, 10.4], "range": [3.1, 2.6, 2.2], "range_without_RPBE": [2.2, 1.9, 1.6]}}, "from_the_gas": {"about": "Of an ideal gas that is trapped at every collision, and then either leaves or takes this step, on 15 sites a nm². It assumes a free way to where the path begins, which may be a ready hole in the layer, so the real chance may be orders of magnitude lower.", "collisions_per_site_and_s_at_10_Pa": [6200.0, 5600.0, 5200.0], "log10_chance_per_collision_if_the_way_in_is_free": {"rev-vdW-DF2": [0.0, 0.0, 0.0], "r²SCAN+rVV10": [0.0, 0.0, 0.0], "optB88-vdW": [0.0, 0.0, 0.0], "RPBE": [0.0, 0.0, 0.0], "range": [0.0, 0.0, 0.0], "range_without_RPBE": [0.0, 0.0, 0.0]}}}, "in_rev-vdW-DF2": {"apart": {"Ti(CH3)Cl3*": "Ti to 4 Al and 1 Ti; C to 1 Al; Cl to 1 Al (×3)"}, "along_the_path": {"before": {"eV_against_the_top_on_the_structures_mesh": -0.46, "parting_Ti1–Cl6_Å": 2.48, "bonded": "Ti to 4 Al and 1 Ti; C to 1 Al; Cl to 1 Al (×3)"}, "top": {"eV_against_the_top_on_the_structures_mesh": 0.0, "parting_Ti1–Cl6_Å": 3.36, "bonded": "Ti to 4 Al and 1 Ti; C to 1 Al; Cl to 2 Al; Cl to 1 Al (×2)"}, "after": {"eV_against_the_top_on_the_structures_mesh": -0.01, "parting_Ti1–Cl6_Å": 3.73, "bonded": "Ti to 4 Al and 1 Ti; C to 1 Al; Cl to 2 Al; Cl to 1 Al (×2)"}}, "at_the_top": {"bonds_to_the_slab_Å": {"Ti1–Al(s)": [2.69, 2.81, 2.92, 2.94], "Ti1–Ti(s)": [2.73], "C2–Al(s)": [2.17], "Cl6–Al(s)": [2.39, 2.56], "Cl7–Al(s)": [2.4], "Cl8–Al(s)": [2.41]}, "own_bonds_Å": {"Ti1–C2": 2.28, "C2–H3": 1.1, "C2–H4": 1.11, "C2–H5": 1.11, "Ti1–Cl7": 2.41, "Ti1–Cl8": 2.38}, "bader_charge_e": -1.83, "bader_charges_e": {"Ti1": 1.14, "C2": -0.71, "H3": 0.02, "H4": 0.04, "H5": 0.01, "Cl6": -0.83, "Cl7": -0.76, "Cl8": -0.74}, "work_function_eV": {"the_layer_alone": 3.82, "with_it": 4.52}, "moment_of_the_cell_μB": 0.3, "wavenumbers_cm-1": "62i 66 80 88 102 130 152 161 165 174 213 248 275 290 338 402 587 648 1212 1354 1387 2840 2937 3010", "to_the_nearest_spectators_Å": ["H4–H(l) 2.64", "Cl6–H(l) 3.05", "H3–H(l) 3.14"], "structure_Å": "Ti1 0.00 0.00 1.58; C2 1.43 1.61 2.34; H3 0.96 2.59 2.49; H4 2.52 1.72 2.47; H5 1.14 0.97 3.21; Cl6 -2.09 -2.57 2.12; Cl7 -1.86 1.21 2.51; Cl8 1.50 -1.62 2.47; Ti(s) -0.11 0.01 -1.15; Al(s) 1.76 1.48 0.20; Al(s) -2.04 1.51 0.14; Al(s) 1.79 -1.55 0.08; Al(s) -2.08 -1.40 0.04; Al(s) -2.20 -4.15 0.10; H(l) 3.59 1.38 0.08; H(l) -3.94 -1.35 0.02; H(l) 0.04 4.28 0.01"}}, "doubts": ["Some of these results are doubtful; see the notes after them."], "notes_on_the_results": {"doubts": ["Ti(CH3)Cl3* has a moment, but r²SCAN+rVV10 would make the whole slab a magnet. So that method ran without spin, and its energy includes rev-vdW-DF2's change with spin, of -0.02 eV.", "The top has a moment, but r²SCAN+rVV10 would make the whole slab a magnet. So that method ran without spin, and its energy includes rev-vdW-DF2's change with spin, of -0.00 eV."]}, "run_times": ["a search for a fragment's layers with the learned potential PET-MAD (116 atoms): 2,488 s on 16 vCPUs (AMD EPYC).", "anneals by molecular dynamics, and relaxations with a learned potential, and not DFT (96 atoms): 141 s on one shared H100.", "relaxations with a learned potential, and not DFT (96 atoms): 1 s on one shared H100.", "rev-vdW-DF2 relaxation of a slab in our DFT code, 5 runs (96 atoms): 57 to 210 s each on 16 vCPUs (AMD EPYC, Intel Xeon).", "rev-vdW-DF2 single point on a slab in our DFT code, with a search for lower electronic states, 4 runs (96 to 104 atoms): 23 to 331 s each on 16 vCPUs (AMD EPYC, Intel Xeon).", "a search for a fragment's poses with the learned potential PET-MAD (92 atoms): 930 s on 16 vCPUs (AMD EPYC).", "a search for a step's saddles with the learned potential PET-MAD, 2 runs (92 to 104 atoms): 827 to 1,484 s each on 16 vCPUs (AMD EPYC).", "a search for a fragment's poses among spectators with the learned potential PET-MAD (104 atoms): 448 s on 16 vCPUs (AMD EPYC).", "rev-vdW-DF2 search for a saddle and its ends in our DFT code, with the learned potential PET-MAD choosing the steps (104 atoms): 4,904 s on 16 vCPUs (Intel Xeon).", "r²SCAN+rVV10 single point on a slab in our DFT code, with a search for lower electronic states, 2 runs (96 to 104 atoms): 142 to 273 s each on 16 vCPUs (AMD EPYC, Intel Xeon).", "optB88-vdW single point on a slab in our DFT code, with a search for lower electronic states (96 atoms): 64 s on 16 vCPUs (Intel Xeon).", "RPBE single point on a slab in our DFT code, with a search for lower electronic states (96 atoms): 41 s on 16 vCPUs (AMD EPYC).", "rev-vdW-DF2 single point on a slab in our DFT code, with a search for lower electronic states (104 atoms): 261 s on 32 vCPUs (Intel Xeon).", "optB88-vdW single point on a slab in our DFT code, with a search for lower electronic states (104 atoms): 329 s on 32 vCPUs (Intel Xeon).", "RPBE single point on a slab in our DFT code, with a search for lower electronic states (104 atoms): 212 s on 32 vCPUs (Intel Xeon).", "rev-vdW-DF2 force constants of an adsorbate by finite differences in our DFT code, 2 runs (104 atoms): 1,764 to 2,311 s each on 16 vCPUs (Intel Xeon)."]}